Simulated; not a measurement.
{"formula": "BiTh2N2", "space_group": "I4/mmm", "property": "barrier to an atom's migration", "of": {"atom": "N", "mechanism": "interstitial", "path": "the easiest"}, "method": {"name": "r²SCAN in a supercell, on paths from nudged elastic bands in the learned potential PET-MAD", "program": "The DFT code, with UPET 0.3.1 and ASE 3.30 for the paths", "known_error": ""}, "notes": ["The barrier is the least energy, above the lowest form of one isolated interstitial, at which the hops that were found join into an endless path. The energy to make the interstitial, its binding to other defects, and zero-point motion are left out.", "The supercell has 45 atoms and repeats every 11.2 Å, with the crystal's lattice held. The interstitial is neutral, since the crystal is a metal.", "The potential's own figures and the hops' lengths come from structures that the learned potential PET-MAD relaxed and DFT didn't. The potential was trained on r²SCAN.", "The search follows a limited number of forms and hops, and can miss a lower path.", "Fixed settings of the search for hops, unless a run says otherwise: BFGS relaxes the defect's forms to 0.015 eV/Å or for 150 steps, whichever comes first. Each hop is first relaxed halfway along, in up to 5 of the roomiest ways past the atoms in between. Only hops that may bear on a barrier, and a few more, get a band, by one of those ways. Another way gets one only if its middle lies below that band's top, so a lower way can be missed. A band starts with 5 to 9 images between its ends, and has springs of 1 eV/Å² and the improved tangent. FIRE moves it to 0.3 eV/Å or for 25 steps, and then, with its top image climbing and looser limits for the others, to 0.04 eV/Å or for 80 steps. A band that passes a resting place is split there. A top image that hasn't settled is then moved on its own, by BFGS. A hop is given up if its ends relax to other places, if over 0.12 eV/Å is left on its top image, or if an atom jumps over 2.2 Å between images. In a larger cell BFGS relaxes each form and saddle to 0.01 eV/Å or for 110 steps, with a saddle kept from moving along its unstable mode, or along its band if none is found. It counts as lost there if its fastest atom's distance to one of its 4 nearest neighbours changes by over 0.3 Å. Any band still running 120 minutes into the search is stopped, and so is any relaxation at 180 minutes.", "Fixed settings of the denser bands in PET-MAD: up to 12 hops that still have no saddle, and may decide the easiest path or the barrier that was asked for, get such bands from two starts, and keep the lower. Those have 7 to 35 images between their ends, whatever number the run has set, and springs of 5 eV/Å². FIRE moves them whole for up to 250 steps, and only then do their top images climb, by BFGS. They are given up 220 minutes into the search, and in this potential the search's other two limits on time are 180 minutes longer than usual.", "Fixed settings of DFT's correction of a hop: it takes up to 10 quasi-Newton steps, which start from the potential's force constants and move no atom over 0.2 Å. They end once the next is predicted to change the energy by under 0.02 eV, or 0.06 after the last that is allowed, and that change is added. A saddle whose first forces reach 0.15 eV/Å (rms) is also tested by a step off it, if any step is left.", "The values leave out spin–orbit coupling."], "caution": "Some of these results are doubtful; see the notes after them.", "structure": {"cell": {"a": 4.071, "c": 14.131}, "sites": [["Bi", "2a", 0, 0, 0], ["Th", "4e", 0, 0, 0.3313], ["N", "4d", 0, 0.5, 0.25]], "relaxed_in": "r²SCAN", "starting_structure": "a measured one from the Crystallography Open Database"}, "values": {"barrier_eV": 0.51, "path_crosses_the_crystal": "in the ab plane", "hops_calculated_in_DFT": [{"between": "form B and form B", "length_Å": 1.63, "direction": "along ⟨110⟩", "saddle_above_the_lowest_form_eV": 0.51}], "energy_above_the_lowest_form_eV": {"form B": 0.0, "form A": 0.15}, "neighbours_of_the_moving_atom": {"at_the_limiting_saddle": "1 Bi at 2.25 Å and 2 Th at 2.35 Å", "nearest_other_atom_there": "Bi at 3.41 Å", "nearest_Bi_there_had_they_not_moved": "2.02 Å"}, "by_the_learned_potential_alone": {"barrier_without_size_correction_eV": 0.41, "energies_along_the_limiting_hop_without_size_correction_eV": [0.0, 0.07, 0.28, 0.41, 0.29, 0.08, 0.02], "limiting_hop_bows_by_Å": 0.0}}, "ground_state": {"method": "r²SCAN", "program": "dft", "energy_above_hull_meV_per_atom": 0, "magnetic_order": "none"}, "notes_on_the_results": {"notes": ["As the potential relaxes it in this supercell, without DFT, the interstitial can rest in several forms. Form A is at (0.00, 0.50, 0.06), with 2 Bi at 2.31 Å and 2 Th at 2.47 Å. Form B, which is as low, is at (0.00, 0.28, 0.50), with 2 Bi at 2.34 Å and 2 Th at 2.50 Å.", "The path also needs 1 other kind of hop, with a lower saddle, which this calculation left to the potential.", "The barrier isn't corrected for the strain between the defect and its periodic copies, which is often worth 0.1 eV. The potential's correction, from a cell of 270 atoms (18.7 Å), wasn't applied, since not every form and saddle could be followed into that cell.", "On the potential's interstitial and saddle, r²SCAN found forces of 0.12 eV/Å (rms). Relaxing them in r²SCAN moved atoms by up to 0.20 Å. That took 1 step for the interstitial and 1 step for the saddle.", "Of 26 candidate hops, the potential has a finished band for 15. The search dropped 6 of the 26 beforehand, for lying over about 5 eV halfway or for sliding to another resting place. With no correction for the cell's size, it has the limiting hop's top at 0.41 eV. The lowest hops that this calculation left to the potential are one from form B to form A, of 1.18 Å in the ac plane, with its top at 0.21 eV; one from form A to form A, of 4.07 Å along a, at 0.89 eV; one from form B to form A, in which 2 atoms move, but not in step, by 3.64 and 2.75 Å, at 1.86 eV. Those with no finished band include one from form B to form A, in which 2 atoms move, by 4.23 and 2.75 Å, whose roughly relaxed middle lies at 0.81 eV.", "Joining hops into one network in all three directions takes 2.29 eV, by a calculation that rests partly on structures which only the potential relaxed.", "To the potential this lattice is stretched, with a mean tension of 2.7 GPa, which can shift its own values.", "In the supercell the potential has 0.41 eV for the saddle that limits its own easiest path, and on the same structures, with no atom moved, a second potential, PET-OMat, has 0.20 eV."]}, "run_times": {"this_property": ["The learned potential PET-MAD, relaxations and nudged elastic bands for an interstitial's hops, then single points of the smaller cell in PET-OMat (46 atoms, at least 15 paths, minima and saddles relaxed again with 271 atoms): 53 min on 16 vCPUs (AMD EPYC).", "The learned potential PET-MAD, finite-difference Hessian to precondition DFT's steps, 3 runs (46 atoms): 40 to 45 s each on 4 vCPUs (AMD EPYC), summing to 2.1 min.", "r²SCAN single point, 6 runs (46 atoms, 75 k-points): 58 to 82 s each on 16 vCPUs (AMD EPYC), summing to 6.6 min.", "Together these used 16 vCPU-hours."]}}